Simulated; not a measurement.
{"subject": "A step of wet etching: the Si–N bond of Si(NH₂)₃–NH₂, attacked in water by F⁻, with 2 further water molecules", "context": "The cluster is a free molecule that stands for one site of silicon nitride, with no lattice to hold it. The etchant is met in ammonium fluoride and buffered HF. Clusters and etchants are crossed systematically, so this needn't be a workable etch, and one step's rate isn't a film's etch rate.", "cluster_smiles": "N[Si:1](N)(N)[NH2:2]", "etchant_smiles": "[F-:3]", "numbered_atoms": "1 is the centre, 2 leaves it, and 3 or an atom like it attacks. Protons on N, O, S and halogens are free to move, so the names are of the starting forms.", "total_charge": -1, "method": {"search": "A learned potential (OrbMol-v2), with a correction for the solvent that we fitted to DFT, searched at random for the complexes, intermediates and saddles, with protons passing directly or by way of the other molecules. It kept only paths on which the named etchant breaks the named bond, though a water may bind the centre too, and which leave the cluster's other bonds whole. So an attack by another of the molecules, on another bond or on a capping group may be faster. Most of that search ran on a quicker network that we taught to copy the potential, which then refined the lowest. All structures are closed shells, so no path by way of radicals, or of the solid's own electrons and holes, was searched.", "structures_and_vibrations": "B3LYP-D4 in PySCF, in a C-PCM continuum of water with SMD's radii (but at least 2 Å for metals), then converged the lowest candidates, followed each saddle downhill to both its ends by relaxations in short steps, and gave the vibrations, by differences of its forces. Its basis is def2-SVP on H to F, and def2-TZVP on heavier atoms without the main groups' f functions, with diffuse functions on N, chalcogens and halogens. Every structure, vibration and energy here is from DFT or beyond. ", "energies": "Final energies are single points by PySCF, in the def2-TZVPD basis with density fitting, in SMD's continuum of water at 25 °C, with SMD18's radii for Br and I and at least 2 Å for each metal. Elements past Kr have def2's scalar-relativistic core potentials, and there is no other relativity, no spin–orbit coupling and no counterpoise correction. The second continuum is C-PCM, with 1.2 times the van der Waals radii (1.32 Å for H, and at least 2.4 Å for metals) and no surface tensions. The values in a vacuum are on the same structures. There most ions with two or more negative charges don't bind their last electrons, which only the basis holds in. CCSD(T) is a composite estimate of its basis limit in a vacuum, with ωB97M-V's solvation energy added: Hartree–Fock in quadruple zeta, MP2's correlation extrapolated from triple and quadruple zeta (both by PySCF), and Psi4's DLPNO-CCSD(T) less its local MP2 in triple zeta, with its normal cut-offs, but for a tight one on pairs and looser ones on triples. The bases are jun-cc-pV(n+d)Z for H, B to F and Al to Cl, cc-pwCVnZ for the d block, and aug-cc-pwCVnZ less its highest diffuse shell for the heavier p block, with core potentials from Cu on. The d block's outer cores and the heavier p block's d shells are correlated, and other cores are frozen. On 14 small reactions of ours, the local approximation was 0.014 eV (0.6% of their mean size) from canonical CCSD(T) on average, and at most 0.04 eV (3%), and bound every complex a little too weakly.", "charges_and_bond_orders": "Charges, Wiberg's bond orders (both in intrinsic atomic orbitals) and frontier levels are ωB97M-V's in SMD. Atoms are numbered by their lines in that point's own structure, and angles are in degrees.", "free_energies": "A free energy adds to each method's energy the zero-point and thermal terms of a rigid rotor and harmonic oscillator, with Grimme's free-rotor entropy for soft modes, at 1 mol/L. Each state is the lowest arrangement that was found for it, with no symmetry number or entropy of conformers, so values are for one bond. Changes of conformer and of hydrogen bonds, the moves of protons away from an intermediate's centre or within the reactants' and products' complexes, and a metal's uptake of water are all taken to be fast.", "barriers_and_rates": "The barrier is the largest rise in free energy along the path, from the separate reactants, their complex, or any intermediate that is reached before that rise's top. B3LYP-D4, with estimated thermal terms, judges which minima off the path are so reached. But where such a minimum seemed deep enough to raise the barrier, and its way in lay within about 30 kJ/mol of that top, ωB97M-V at 25 °C settles it for all methods. Every method's barrier is along the path that is lowest by ωB97M-V, which needn't be its own lowest. Rates are Eyring's, with no tunnelling or recrossing. The continuum is that of pure water at 25 °C at every temperature, which is a rough stand-in for a hot or concentrated bath, and its own entropy is counted in the energy. Bringing molecules together costs a gas's entropy here, so a barrier from the separate reactants probably grows too fast with temperature, by roughly 15 kJ/mol in 100 K, and these rates give no reliable activation energy."}, "known_errors": "These calculations missed their check against measurements, in every method. On 31 measured rates of molecules in water, ωB97M-V's barriers are 13 kJ/mol (17%) off on average, which is over a hundredfold in rate. It orders 49 of 53 clearly different pairs of molecules' rates rightly, but its differences are about as far off as the measured ones are large. Against 19 etch rates of Si, Ge and their compounds, each taken as one site's barrier, it's 27 kJ/mol (30%) off, and orders only 16 of 21 clear pairs rightly, so it doesn't predict selectivities. Its 22 activation energies are 30 kJ/mol (51%) too low on average. No molecule tested an oxidation, fluoride's attack on Si, or any bond of Si or Ge but Si–O, and nothing tested HfO₂, ZrO₂, a low-k film or any III–V compound but AlN. For Si–N bonds, ωB97M-V's barriers are 38 kJ/mol (40%) too low on average against six etch rates of silicon nitride, and they wrongly make it faster than silica in dilute HF. In our own tests, three new searches in place of the one, with an earlier and less thorough way of following them up, moved 102 barriers by 4 kJ/mol (6%) on average, 13 of them by over 10, and by at most 26. Converging and vibrating the structures again in a triple-zeta basis on every atom moved 21 smaller cases' barriers by 1.2 kJ/mol (1.4%) on average, and by at most 4. The forces leave out the grid's response. Adding it, on a finer grid, moved 34 structures' free energies by 0.3 kJ/mol on average (0.4% of a typical barrier), and by at most 3.", "separate_reactants": {"about": "The zero of every level is the cluster alone at 1 mol/L, and the etchant together with its waters at 1 mol/L, each in the continuum.", "cluster": {"centre": "Si2", "centre's_charge": 1.73, "centre's_neighbours": [{"atoms": "Si2–N5", "group": "NH₂, which leaves", "length_ang": 1.724, "bond_order": 0.8, "charge": -1.06, "hydrogen_bonds_accepted": 0}, {"atoms": "Si2–N1", "group": "NH₂", "length_ang": 1.724, "bond_order": 0.8, "charge": -1.06, "hydrogen_bonds_accepted": 0, "angle_from_the_leaving_atom": 103}, {"atoms": "Si2–N3", "group": "NH₂", "length_ang": 1.724, "bond_order": 0.8, "charge": -1.06, "hydrogen_bonds_accepted": 0, "angle_from_the_leaving_atom": 103}, {"atoms": "Si2–N4", "group": "NH₂", "length_ang": 1.724, "bond_order": 0.8, "charge": -1.06, "hydrogen_bonds_accepted": 0, "angle_from_the_leaving_atom": 123}], "highest_filled_eV": -9.204, "lowest_empty_eV": 0.841}, "etchant_with_its_waters": {"molecules": "F⁻ + 2 H₂O", "highest_filled_eV": -10.877, "imaginary_modes_counted_as_real_per_cm": ["32i"]}}, "mechanism": "associative: the centre takes a new group, and the bond breaks afterwards", "lowest_path_found": [{"point": "the reactants' complex", "molecules": "SiH₈N₄ + F⁻ + 2 H₂O", "free_energy_at_25_C_kJ_per_mol": {"ωB97M-V": 29.6, "PBE0-D3(BJ)": 24.6, "r²SCAN-D4": 23.6, "LC-ωPBE-D3(BJ)": 30.3, "CCSD(T)": 31.4, "ωB97M-V in C-PCM": 36.0}, "energy_without_thermal_terms_by_ωB97M-V_kJ_per_mol": -33.3, "centre": "Si2", "centre's_charge": 1.74, "centre's_neighbours": [{"atoms": "Si2–N5", "group": "NH₂, which leaves", "length_ang": 1.717, "bond_order": 0.82, "charge": -1.05, "hydrogen_bonds_accepted": 0}, {"atoms": "Si2–N1", "group": "NH₂", "length_ang": 1.736, "bond_order": 0.76, "charge": -1.03, "hydrogen_bonds_accepted": 1, "angle_from_the_leaving_atom": 122}, {"atoms": "Si2–N3", "group": "NH₂", "length_ang": 1.717, "bond_order": 0.82, "charge": -1.05, "hydrogen_bonds_accepted": 0, "angle_from_the_leaving_atom": 105}, {"atoms": "Si2–N4", "group": "NH₂", "length_ang": 1.736, "bond_order": 0.76, "charge": -1.03, "hydrogen_bonds_accepted": 1, "angle_from_the_leaving_atom": 103}]}, {"point": "saddle 1", "what": "Between the two ends of its descents, Si2–F6 forms.", "unstable_mode_per_cm": "158i", "that_mode_mostly_changes": ["Si2–F6"], "free_energy_at_25_C_kJ_per_mol": {"ωB97M-V": 65.4, "PBE0-D3(BJ)": 69.9, "r²SCAN-D4": 61.7, "LC-ωPBE-D3(BJ)": 74.3, "CCSD(T)": 68.8, "ωB97M-V in C-PCM": 65.7}, "energy_without_thermal_terms_by_ωB97M-V_kJ_per_mol": 1.3, "centre": "Si2", "centre's_charge": 1.72, "centre's_neighbours": [{"atoms": "Si2–N5", "group": "NH₂, which leaves", "length_ang": 1.738, "bond_order": 0.78, "charge": -1.05, "hydrogen_bonds_accepted": 0}, {"atoms": "Si2–N1", "group": "NH₂", "length_ang": 1.767, "bond_order": 0.7, "charge": -1.0, "hydrogen_bonds_accepted": 1, "angle_from_the_leaving_atom": 115}, {"atoms": "Si2–N3", "group": "NH₂", "length_ang": 1.736, "bond_order": 0.78, "charge": -1.05, "hydrogen_bonds_accepted": 0, "angle_from_the_leaving_atom": 124}, {"atoms": "Si2–N4", "group": "NH₂", "length_ang": 1.77, "bond_order": 0.72, "charge": -1.07, "hydrogen_bonds_accepted": 0, "angle_from_the_leaving_atom": 99}, {"atoms": "Si2–F6", "group": "F", "length_ang": 2.277, "bond_order": 0.18, "charge": -0.74, "hydrogen_bonds_accepted": 1, "angle_from_the_leaving_atom": 81}]}, {"point": "intermediate 1", "what": "an adduct", "molecules": "SiH₈N₄F⁻ + 2 H₂O", "free_energy_at_25_C_kJ_per_mol": {"ωB97M-V": 45.7, "PBE0-D3(BJ)": 45.7, "r²SCAN-D4": 37.5, "LC-ωPBE-D3(BJ)": 52.6, "CCSD(T)": 43.8, "ωB97M-V in C-PCM": 45.5}, "energy_without_thermal_terms_by_ωB97M-V_kJ_per_mol": -23.4, "centre": "Si2", "centre's_charge": 1.74, "centre's_neighbours": [{"atoms": "Si2–N5", "group": "NH₂, which leaves", "length_ang": 1.756, "bond_order": 0.76, "charge": -1.05, "hydrogen_bonds_accepted": 0}, {"atoms": "Si2–N1", "group": "NH₂", "length_ang": 1.755, "bond_order": 0.75, "charge": -1.06, "hydrogen_bonds_accepted": 0, "angle_from_the_leaving_atom": 122}, {"atoms": "Si2–N3", "group": "NH₂", "length_ang": 1.789, "bond_order": 0.66, "charge": -1.0, "hydrogen_bonds_accepted": 1, "angle_from_the_leaving_atom": 118}, {"atoms": "Si2–N4", "group": "NH₂", "length_ang": 1.858, "bond_order": 0.58, "charge": -1.01, "hydrogen_bonds_accepted": 1, "angle_from_the_leaving_atom": 95}, {"atoms": "Si2–F6", "group": "F", "length_ang": 1.802, "bond_order": 0.41, "charge": -0.7, "hydrogen_bonds_accepted": 0, "angle_from_the_leaving_atom": 88}]}, {"point": "saddle 2", "what": "Between the two ends of its descents, H17 moves from O7 to N5.", "unstable_mode_per_cm": "1011i", "that_mode_mostly_changes": ["N5–H17", "O7–H17"], "free_energy_at_25_C_kJ_per_mol": {"ωB97M-V": 47.4, "PBE0-D3(BJ)": 42.7, "r²SCAN-D4": 32.0, "LC-ωPBE-D3(BJ)": 50.9, "CCSD(T)": 46.8, "ωB97M-V in C-PCM": 50.5}, "energy_without_thermal_terms_by_ωB97M-V_kJ_per_mol": -14.1, "centre": "Si2", "centre's_charge": 1.74, "centre's_neighbours": [{"atoms": "Si2–N5", "group": "NH₂, which leaves", "length_ang": 1.906, "bond_order": 0.52, "charge": -0.91, "hydrogen_bonds_accepted": 1}, {"atoms": "Si2–N1", "group": "NH₂", "length_ang": 1.751, "bond_order": 0.76, "charge": -1.06, "hydrogen_bonds_accepted": 0, "angle_from_the_leaving_atom": 90}, {"atoms": "Si2–N3", "group": "NH₂", "length_ang": 1.751, "bond_order": 0.76, "charge": -1.05, "hydrogen_bonds_accepted": 0, "angle_from_the_leaving_atom": 93}, {"atoms": "Si2–N4", "group": "NH₂", "length_ang": 1.776, "bond_order": 0.69, "charge": -1.01, "hydrogen_bonds_accepted": 1, "angle_from_the_leaving_atom": 90}, {"atoms": "Si2–F6", "group": "F", "length_ang": 1.774, "bond_order": 0.43, "charge": -0.69, "hydrogen_bonds_accepted": 0, "angle_from_the_leaving_atom": 178}], "other_changing_bonds": [{"atoms": "N5–H17", "length_ang": 1.327, "bond_order": 0.42}, {"atoms": "O7–H17", "length_ang": 1.199, "bond_order": 0.45}]}, {"point": "intermediate 2", "what": "an adduct", "molecules": "SiH₉N₄F + OH⁻ + H₂O", "free_energy_at_25_C_kJ_per_mol": {"ωB97M-V": 37.6, "PBE0-D3(BJ)": 37.2, "r²SCAN-D4": 28.3, "LC-ωPBE-D3(BJ)": 42.1, "CCSD(T)": 36.8, "ωB97M-V in C-PCM": 50.6}, "energy_without_thermal_terms_by_ωB97M-V_kJ_per_mol": -31.7, "centre": "Si2", "centre's_charge": 1.76, "centre's_neighbours": [{"atoms": "Si2–N5", "group": "NH₃, which leaves", "length_ang": 1.993, "bond_order": 0.42, "charge": -0.79, "hydrogen_bonds_accepted": 0}, {"atoms": "Si2–N1", "group": "NH₂", "length_ang": 1.743, "bond_order": 0.77, "charge": -1.06, "hydrogen_bonds_accepted": 0, "angle_from_the_leaving_atom": 88}, {"atoms": "Si2–N3", "group": "NH₂", "length_ang": 1.741, "bond_order": 0.78, "charge": -1.05, "hydrogen_bonds_accepted": 0, "angle_from_the_leaving_atom": 89}, {"atoms": "Si2–N4", "group": "NH₂", "length_ang": 1.764, "bond_order": 0.71, "charge": -1.02, "hydrogen_bonds_accepted": 1, "angle_from_the_leaving_atom": 89}, {"atoms": "Si2–F6", "group": "F", "length_ang": 1.735, "bond_order": 0.47, "charge": -0.67, "hydrogen_bonds_accepted": 0, "angle_from_the_leaving_atom": 179}]}, {"point": "saddle 3", "what": "Between the two ends of its descents, Si2–N5 breaks.", "unstable_mode_per_cm": "106i", "that_mode_mostly_changes": ["Si2–N5"], "free_energy_at_25_C_kJ_per_mol": {"ωB97M-V": 59.5, "PBE0-D3(BJ)": 64.7, "r²SCAN-D4": 55.0, "LC-ωPBE-D3(BJ)": 72.5, "CCSD(T)": 61.7, "ωB97M-V in C-PCM": 69.6}, "energy_without_thermal_terms_by_ωB97M-V_kJ_per_mol": 1.6, "centre": "Si2", "centre's_charge": 1.81, "centre's_neighbours": [{"atoms": "Si2–N5", "group": "NH₃, which leaves", "length_ang": 2.683, "bond_order": 0.13, "charge": -0.85, "hydrogen_bonds_accepted": 0}, {"atoms": "Si2–N1", "group": "NH₂", "length_ang": 1.718, "bond_order": 0.81, "charge": -1.05, "hydrogen_bonds_accepted": 0, "angle_from_the_leaving_atom": 81}, {"atoms": "Si2–N3", "group": "NH₂", "length_ang": 1.711, "bond_order": 0.82, "charge": -1.07, "hydrogen_bonds_accepted": 0, "angle_from_the_leaving_atom": 82}, {"atoms": "Si2–N4", "group": "NH₂", "length_ang": 1.734, "bond_order": 0.76, "charge": -1.02, "hydrogen_bonds_accepted": 1, "angle_from_the_leaving_atom": 79}, {"atoms": "Si2–F6", "group": "F", "length_ang": 1.666, "bond_order": 0.55, "charge": -0.63, "hydrogen_bonds_accepted": 0, "angle_from_the_leaving_atom": 175}]}, {"point": "the products' complex", "molecules": "SiH₇N₃OF⁻ + NH₃ + H₂O", "free_energy_at_25_C_kJ_per_mol": {"ωB97M-V": -3.9, "PBE0-D3(BJ)": 2.9, "r²SCAN-D4": -8.4, "LC-ωPBE-D3(BJ)": 7.0, "CCSD(T)": -6.3, "ωB97M-V in C-PCM": -1.8}, "energy_without_thermal_terms_by_ωB97M-V_kJ_per_mol": -72.5, "centre": "Si2", "centre's_charge": 1.77, "centre's_neighbours": [{"atoms": "Si2–N5", "group": "NH₃, which leaves", "length_ang": 4.108, "bond_order": 0, "charge": -0.86, "hydrogen_bonds_accepted": 1}, {"atoms": "Si2–N1", "group": "NH₂", "length_ang": 1.753, "bond_order": 0.75, "charge": -1.06, "hydrogen_bonds_accepted": 0}, {"atoms": "Si2–N3", "group": "NH₂", "length_ang": 1.775, "bond_order": 0.68, "charge": -1.02, "hydrogen_bonds_accepted": 1}, {"atoms": "Si2–N4", "group": "NH₂", "length_ang": 1.753, "bond_order": 0.75, "charge": -1.06, "hydrogen_bonds_accepted": 0}, {"atoms": "Si2–F6", "group": "F", "length_ang": 1.801, "bond_order": 0.41, "charge": -0.68, "hydrogen_bonds_accepted": 1}, {"atoms": "Si2–O7", "group": "OH", "length_ang": 1.781, "bond_order": 0.54, "charge": -0.99, "hydrogen_bonds_accepted": 0}]}], "barrier": {"at_25_C_kJ_per_mol": {"ωB97M-V": 65.4, "PBE0-D3(BJ)": 69.9, "r²SCAN-D4": 61.7, "LC-ωPBE-D3(BJ)": 74.3, "CCSD(T)": 68.8, "ωB97M-V in C-PCM": 69.6}, "range_over_the_methods_kJ_per_mol": 12.6, "that_range_as_percent_of_ωB97M-V's_barrier": 19, "by_ωB97M-V_it_runs": "from the separate reactants to saddle 1", "its_parts_by_ωB97M-V_kJ_per_mol": {"energy_in_a_vacuum": -54.8, "the_continuum": 56.0, "zero_point_energy": 11.8, "thermal_enthalpy": -3.1, "minus_T_times_entropy": 55.4}, "the_same_rise_by_the_structures'_B3LYP-D4_kJ_per_mol": 79.6}, "rates": [{"celsius": 25, "barrier_by_ωB97M-V_kJ_per_mol": 65.4, "log10_of_the_rate_per_second_with_1_mol_per_L_of_etchant": {"ωB97M-V": 1.3, "PBE0-D3(BJ)": 0.5, "r²SCAN-D4": 2.0, "LC-ωPBE-D3(BJ)": -0.2, "CCSD(T)": 0.7, "ωB97M-V in C-PCM": 0.6}, "log10_of_the_dilute_rate_constant_from_the_separate_reactants_by_ωB97M-V_L_per_mol_s": 1.3}, {"celsius": 80, "barrier_by_ωB97M-V_kJ_per_mol": 75.6, "log10_of_the_rate_per_second_with_1_mol_per_L_of_etchant": {"ωB97M-V": 1.7, "PBE0-D3(BJ)": 1.0, "r²SCAN-D4": 2.2, "LC-ωPBE-D3(BJ)": 0.4, "CCSD(T)": 1.2, "ωB97M-V in C-PCM": 1.2}}], "net_reaction": {"about": "That bond's reaction with the neutral reagent, between separate molecules in the continuum with no explicit water, each at 1 mol/L but for water, which is pure. Against eight measured equilibria, ωB97M-V's net reactions are 28 kJ/mol (109%) too favourable for the four in which HF replaces a borate's OH, and 6 (47%) off on average for the rest. Against the NBS tables (Wagman et al., J. Phys. Chem. Ref. Data 11, Suppl. 2, 1982), ωB97M-V in SMD hydrates a lone HF 14 kJ/mol (43%) too weakly, and a water 4 kJ/mol (16%) too strongly, which by itself makes the side with HF too high.", "smiles": "F + N[Si](N)(N)N >> N + N[Si](N)(N)F", "free_energy_at_25_C_kJ_per_mol": {"ωB97M-V": -97.4, "PBE0-D3(BJ)": -93.3, "r²SCAN-D4": -100.8, "LC-ωPBE-D3(BJ)": -94.6, "CCSD(T)": -95.3, "ωB97M-V in C-PCM": -98.0}, "energy_without_thermal_terms_by_ωB97M-V_kJ_per_mol": -91.0}, "starts_in_the_search": 9980, "series": ["Si–NH₂, with NH₂ or OH on the centre, in which what changes is the number of OH groups on the centre", "Si–NH₂, with NH₂ or F on the centre, in which what changes is the number of F groups on the centre", "Si–NH₂, with NH₂ or NHSiH₃ on the centre, in which what changes is the number of NHSiH₃ groups on the centre", "Si(NH₂)₃ bound to N, in which what changes is the group that leaves", "Si(NH₂)₃–NH₂ with each etchant"], "structures_ang": {"the separate cluster": ["N -1.198 -1.166 0.421", "Si 0.000 -0.001 -0.001", "N 0.064 1.573 0.702", "N -0.334 0.322 -1.661", "N 1.466 -0.730 0.536", "H -1.166 -1.616 1.333", "H -2.162 -1.032 0.125", "H -0.646 2.262 0.464", "H 0.356 1.682 1.670", "H -0.529 -0.448 -2.296", "H 0.169 1.063 -2.143", "H 2.333 -0.197 0.517", "H 1.647 -1.711 0.332"], "the reactants' complex": ["N -1.164 -0.603 -0.384", "Si -0.660 1.023 -0.042", "N -1.829 1.568 1.092", "N 1.011 0.821 0.381", "N -0.614 2.237 -1.255", "F 2.049 -3.116 0.152", "O 0.003 -2.410 1.570", "O 2.225 -1.086 -1.442", "H -2.162 -0.758 -0.525", "H -0.648 -1.097 -1.112", "H -1.808 2.531 1.418", "H -2.149 0.947 1.832", "H 1.214 0.184 1.151", "H 1.565 1.669 0.501", "H 0.113 2.217 -1.967", "H -1.482 2.603 -1.639", "H -0.472 -1.786 0.974", "H 0.800 -2.696 1.034", "H 2.167 -1.886 -0.840", "H 1.839 -0.360 -0.900"], "saddle 1": ["N -0.342 0.990 -0.822", "Si -0.718 0.040 0.618", "N 0.642 -0.867 1.205", "N -0.775 1.259 1.900", "N -2.365 -0.510 0.712", "F -0.648 -1.590 -0.970", "O 1.588 -1.607 -2.256", "O 2.343 1.029 -1.332", "H -0.655 0.570 -1.697", "H -0.699 1.945 -0.775", "H 0.827 -1.772 0.785", "H 0.757 -0.908 2.216", "H 0.098 1.750 2.093", "H -1.515 1.957 1.827", "H -2.795 -0.514 1.634", "H -2.598 -1.358 0.203", "H 0.714 -1.619 -1.764", "H 1.977 -0.745 -2.003", "H 2.803 0.891 -0.490", "H 1.361 1.058 -1.086"], "intermediate 1": ["N -0.348 0.332 -1.708", "Si -0.898 0.381 -0.041", "N -0.455 -0.948 1.071", "N 0.599 1.359 0.466", "N -2.061 1.574 0.510", "F -2.296 -0.636 -0.548", "O 1.313 -2.583 -0.207", "O 2.838 -0.123 0.004", "H -0.759 -0.342 -2.347", "H 0.639 0.465 -1.911", "H -1.239 -1.515 1.391", "H 0.096 -0.675 1.885", "H 0.578 1.633 1.451", "H 0.684 2.234 -0.056", "H -3.029 1.527 0.202", "H -1.770 2.536 0.660", "H 0.611 -2.000 0.241", "H 1.022 -2.655 -1.128", "H 2.016 0.451 0.186", "H 2.462 -1.017 -0.121"], "saddle 2": ["N -0.078 0.530 1.700", "Si 0.740 0.737 0.166", "N 1.047 2.330 -0.493", "N 1.365 -0.682 -0.702", "N -0.926 0.579 -0.745", "F 2.283 0.832 1.038", "O -2.253 -1.519 -0.278", "O 0.009 -2.894 0.389", "H 0.472 0.302 2.524", "H -0.979 0.060 1.734", "H 1.761 2.920 -0.073", "H 0.288 2.891 -0.870", "H 2.380 -0.766 -0.721", "H 1.013 -0.830 -1.648", "H -0.813 0.640 -1.760", "H -1.546 1.357 -0.503", "H -1.624 -0.521 -0.491", "H -2.853 -1.303 0.451", "H -0.887 -2.501 0.219", "H 0.601 -2.162 0.062"], "intermediate 2": ["N -0.080 0.498 1.688", "Si 0.810 0.757 0.212", "N 1.026 2.350 -0.454", "N 1.401 -0.638 -0.692", "N -0.914 0.608 -0.779", "F 2.303 0.875 1.088", "O -2.350 -1.713 -0.205", "O -0.060 -2.894 0.304", "H 0.443 0.252 2.524", "H -0.975 0.014 1.679", "H 1.728 2.964 -0.052", "H 0.257 2.886 -0.846", "H 2.411 -0.768 -0.674", "H 1.081 -0.753 -1.653", "H -0.788 0.655 -1.794", "H -1.543 1.379 -0.539", "H -1.449 -0.285 -0.569", "H -2.870 -1.539 0.593", "H -0.976 -2.482 0.150", "H 0.545 -2.165 0.018"], "saddle 3": ["N -0.172 2.603 -0.114", "Si -0.920 1.056 -0.104", "N -0.925 0.199 1.378", "N -0.909 -0.007 -1.473", "N 1.645 0.271 -0.141", "F -2.494 1.593 -0.203", "O 0.964 -2.204 1.408", "O -0.693 -2.745 -0.543", "H -0.665 3.370 -0.566", "H 0.831 2.688 -0.240", "H -0.308 -0.612 1.490", "H -0.932 0.753 2.233", "H -0.053 -0.041 -2.022", "H -1.706 0.097 -2.102", "H 2.155 0.165 -1.021", "H 2.219 0.871 0.456", "H 1.244 -2.983 1.910", "H 1.610 -0.651 0.315", "H -0.045 -2.590 0.229", "H -0.847 -1.834 -0.889"], "the products' complex": ["N 1.085 -0.609 1.191", "Si -0.486 0.161 1.088", "N -0.777 1.391 -0.159", "N -1.781 -0.435 2.109", "N 0.896 -1.356 -2.471", "F -0.949 -1.090 -0.122", "O -0.033 1.444 2.238", "O 1.400 1.365 -1.946", "H 1.884 -0.053 1.486", "H 0.211 -1.428 -1.709", "H -1.492 1.153 -0.845", "H -0.962 2.330 0.191", "H 0.282 1.086 3.079", "H -2.499 -1.034 1.710", "H 1.360 -1.280 0.480", "H 1.322 0.413 -2.224", "H -2.172 0.181 2.816", "H 0.425 -1.631 -3.336", "H 1.620 -2.055 -2.296", "H 0.664 1.448 -1.276"]}, "run_times": ["search by a learned potential (OrbMol-v2) plus a model of solvation, 3 runs (11 to 20 atoms): 122 to 1,122 s each on 16 vCPUs (AMD EPYC, Intel Xeon).", "convergence of saddles, with the descents to their ends, by B3LYP-D4 in C-PCM water, in PySCF, 3 runs (20 atoms): 331 to 364 s each on 8 vCPUs (AMD EPYC, Intel Xeon).", "relaxation of the lowest candidates by B3LYP-D4 in C-PCM water, in PySCF, 5 runs (20 atoms): 21 to 285 s each on 8 vCPUs (AMD EPYC, Intel Xeon).", "vibrations by B3LYP-D4 in C-PCM water, in PySCF, 7 runs (20 atoms): 234 to 482 s each on 16 vCPUs (AMD EPYC, Intel Xeon).", "relaxation of the lowest candidates by B3LYP-D4 in C-PCM water, in PySCF, 5 runs (2 to 13 atoms): 12 to 100 s each on 4 vCPUs (AMD EPYC, Intel Xeon).", "vibrations by B3LYP-D4 in C-PCM water, in PySCF, 5 runs (2 to 13 atoms): 7 to 189 s each on 4 vCPUs (AMD EPYC).", "search by a learned potential (OrbMol-v2) plus a model of solvation, 3 runs (2 to 7 atoms): 11 to 398 s each on 4 vCPUs (AMD EPYC).", "def2-TZVPD single points in PySCF, in four functionals in SMD water, and in ωB97M-V also in C-PCM and a vacuum, 12 runs (2 to 20 atoms): 11 to 414 s each on 4 vCPUs (AMD EPYC, Intel Xeon)."]}